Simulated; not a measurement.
{"conductor": "ScAl (CsCl type)", "fault": "Sc-rich antiphase boundary on (2 1 0), with the vector 1/2[1 -1 1]", "series": ["Planar faults in ScAl (CsCl type)", "The transition-metal-rich antiphase boundary on (2 1 0), with the vector 1/2[1 -1 1], in CsCl type conductors"], "method_of_the_energies": "Plane-wave PAW DFT in our DFT code, at 0 K, without vibrations or spin–orbit coupling. The periodic cell has 50 atoms, and two faults about 19 Å apart, which an inversion makes alike. r²SCAN relaxed its atoms (to 0.015 eV/Å, on a coarser mesh, and without the program's test for saddles) and its third vector. The energies are single points on a mesh of 476 k-points in the whole zone, in 2 layers along the normal, with a Gaussian smearing of 0.15 eV extrapolated to none, and with the search for lower electronic states on. Those in PBEsol and RPBE are on r²SCAN's structures, scaled evenly to each method's own bulk volume. The plane waves fade out smoothly around 450 eV in r²SCAN, 450 eV in PBEsol and 450 eV in RPBE. The fault's energy is the excess over the perfect crystal, on the same k-points in the plane, so that much of their error cancels. This fault is off the crystal's composition, so its energy depends on the chemical potential of Al. It's given at that of elemental Al, the highest possible, at which the compound needn't be stable. It falls by 0.62 J/m² for each eV by which that potential is lower.", "method_of_the_resistance": "Landauer transmission at zero bias between two semi-infinite perfect crystals, from plane-wave PAW DFT in our DFT code, in r²SCAN, PBEsol and LAK (the meta-GGA of Lebeda, Aschebrock and Kümmel), all on one structure. The junction's potential comes from a slab of 66 atoms, with about 15 Å or more of each crystal, k-points that span 38 Å or more, a Gaussian smearing of 0.1 eV and no search for lower electronic states. The program then solved that slab again with Fermi–Dirac occupations at 300 K, on k-points that it chose for an error of 2% in the resistance (288 inequivalent ones in r²SCAN, where the table of runs counts the first run's). Each crystal's potential comes from a bulk run of its own. The plane waves fade out smoothly around 330 eV in r²SCAN, 300 eV in PBEsol and 570 eV in LAK. The conductance per area, G, is averaged over the electrons' energies at 300 K, with the atoms at rest, and is summed over 899 inequivalent k-points in r²SCAN, which the program refined. With G₁ and G₂ the perfect crystals' ballistic conductances, the specific resistance is 1/G − (1/G₁ + 1/G₂)/2, a formula that takes the arriving electrons' directions to be randomised. 1 fΩ m² is 10⁻¹⁵ Ω m². The junction is one fault of the periodic cell, cut midway to the next on each side, and not relaxed again.", "structure_found_by": "The crystal above a plane was moved by the vector, which has a part along the normal, so that atomic layers are missing or doubled there. The plane's place was chosen to leave it Sc-rich. r²SCAN relaxed that from a shaken start, in its smallest repeat. So it's the sharp fault, with no search for a wider or rebuilt one.", "tests": "For four faults in Cu, Ru and NiAl, a cell about 1.5 times as long, on finer meshes, changed the energy by under 1% and the resistance by under 3%. On 15 ordered grain boundaries in 11 conductors, 25 Å of each crystal in the slab changed the resistance by at most 0.5%. As a second code, SIESTA with TBtrans repeated 21 of our smaller general boundaries and faults in PBEsol, on the same structures and by the same formula. Of those, 9 had guests, and all were drawn at random. Our DFT code's whole resistance differed from SIESTA's by a median 0.9%, and by at most 19%.", "lab_check": "We found no usable measurement of the resistance of a boundary or fault in such a compound. On elemental metals' clean boundaries this method missed its lab check, as in earlier studies, since real polycrystals resisted up to several times as much. These energies haven't been compared with measurements.", "geometry": {"r²SCAN_lattice_constants_A": [3.37, 3.37, 3.37], "further_slide_as_it_relaxed_A": 0.1, "Al_atoms_beyond_the_formula's_per_nm2": -3.9}, "doubts": ["Some of these results are doubtful; see the notes after them."], "energy_at_the_chemical_potential_of_elemental_Al_J_m2": {"r²SCAN": 0.852, "PBEsol": 0.88, "RPBE": 0.724}, "resistance": {"r²SCAN": {"specific_resistance_fOhm_m2": 2.87, "conductance_per_fOhm_m2": 0.1825, "perfect_crystal's_ballistic_conductance_per_fOhm_m2": 0.383, "percent_of_channels_reflected": 52.4, "program's_estimate_of_the_k_sum's_error_in_the_conductance_percent": 1.4}, "PBEsol": {"specific_resistance_fOhm_m2": 3.0, "conductance_per_fOhm_m2": 0.1782, "perfect_crystal's_ballistic_conductance_per_fOhm_m2": 0.382, "percent_of_channels_reflected": 53.4, "program's_estimate_of_the_k_sum's_error_in_the_conductance_percent": 1.4}, "LAK": {"specific_resistance_fOhm_m2": 2.95, "conductance_per_fOhm_m2": 0.1781, "perfect_crystal's_ballistic_conductance_per_fOhm_m2": 0.375, "percent_of_channels_reflected": 52.5, "program's_estimate_of_the_k_sum's_error_in_the_conductance_percent": 1.4}}, "its_range_across_methods_as_percent_of_their_mean": 4.2, "resistivity_that_one_such_fault_across_a_line_every_10_nm_would_add_uOhm_cm": {"r²SCAN": 28.7, "PBEsol": 30.0, "LAK": 29.5}, "copper_by_the_same_methods": {"of": "the mean of six asymmetric high-angle grain boundaries", "specific_resistance_fOhm_m2": {"r²SCAN": 0.185, "PBEsol": 0.184, "LAK": 0.19}, "this_one's_over_that": {"r²SCAN": 16, "PBEsol": 16, "LAK": 16}}, "the_fault": {"about": "In r²SCAN, against the perfect crystal with as many atoms, so that the excess volume and the changes in pairs include the change of composition. An atom is disturbed if its dozen or so nearest neighbours lie, as a root mean square, over 0.29 Å from their places on either side, where one of the wrong element counts as missing.", "repeat's_area_A2": 25.4, "excess_volume_A3_per_A2": 0.37, "disturbed_atoms_per_nm2": 31.5, "thickness_of_their_layer_A": 5.7, "change_in_pairs_within_3.14_A_per_nm2": {"Al–Al": 7.9, "Al–Sc": -31.5, "Sc–Sc": 0.0}, "shortest_distances_A": {"Al–Al": {"here": 2.72, "in_the_bulk": 3.37}, "Al–Sc": {"here": 2.87, "in_the_bulk": 2.92}, "Sc–Sc": {"here": 3.16, "in_the_bulk": 3.37}}, "roomiest_hole's_distance_to_its_atoms_A": {"here": 2.0, "in_the_bulk": 1.88}}, "structure": {"repeat_in_the_plane_A": [[3.3703, 0.0, 0.0], [0.0, 7.5363, 0.0]], "lower_crystal": {"fills_the_heights_below_A": -0.377, "vectors_A": [[-3.3703, 0.0, 0.0], [0.0, -7.5363, 0.0], [0.0, 3.0145, 1.5073]], "atoms_A": [["Sc", 0.0, 0.0, 0.0], ["Al", 1.685, -0.754, -2.261]]}, "atoms_between_A": [["Sc", 0.0, 0.0, 0.0], ["Al", 1.685, 5.275, 0.727], ["Sc", 0.0, 3.031, 1.53], ["Al", 1.685, 0.755, 2.245], ["Sc", 0.0, 6.023, 3.001], ["Al", 1.685, 3.791, 3.832], ["Sc", 0.0, 1.508, 4.498], ["Al", 1.685, 6.786, 5.284], ["Sc", 0.0, 4.527, 6.131], ["Al", 1.685, 2.147, 6.776], ["Sc", 0.0, 7.423, 7.628], ["Al", 1.685, 5.301, 8.581], ["Sc", 0.0, 3.009, 8.995], ["Sc", 1.685, 0.628, 10.218], ["Al", 0.0, 5.872, 10.632], ["Sc", 1.685, 3.75, 11.585], ["Al", 0.0, 1.49, 12.437], ["Sc", 1.686, 6.646, 13.082], ["Al", 0.0, 4.387, 13.93], ["Sc", 1.685, 2.129, 14.716], ["Al", 0.0, 7.382, 15.382], ["Sc", 1.685, 5.15, 16.212], ["Al", 0.0, 2.882, 16.969], ["Sc", 1.685, 0.606, 17.684], ["Al", 0.0, 5.898, 18.486], ["Sc", 1.685, 3.637, 19.213]], "upper_crystal": {"fills_the_heights_above_A": 19.59, "vectors_A": [[-3.3703, 0.0, 0.0], [0.0, -7.5363, 0.0], [0.0, 3.0145, 1.5073]], "atoms_A": [["Sc", 1.685, 3.637, 19.213], ["Al", 3.371, 2.883, 16.952]]}}, "notes_on_the_results": {"doubts": ["Moments lower the cell by 0.01 eV in r²SCAN (with up to 0.1 μB). Not every method gains by them, so they may be a functional's error. The energy takes that state, unrelaxed, but the structure and the resistance are those of the higher state without spin."]}, "run_times": ["r²SCAN relaxation of the bulk, in our DFT code (2 atoms): 14 s on one H100.", "r²SCAN relaxation of the faulted cell, in our DFT code (50 atoms): 174 s on 16 vCPUs (Intel Xeon).", "r²SCAN single points of the grains' perfect crystals, in our DFT code, 2 runs (2 atoms): 16 to 110 s each on 16 vCPUs (Intel Xeon, Intel Xeon 6975P-C).", "r²SCAN single point of the bicrystal, in our DFT code (50 atoms): 4,736 s on 32 vCPUs (AMD EPYC 9755).", "PBEsol relaxation of the bulk, in our DFT code, 2 runs (1 to 2 atoms): 5 to 8 s each on 16 vCPUs (AMD EPYC, AMD EPYC 9755).", "PBEsol single point of the bicrystal, in our DFT code (50 atoms): 194 s on 32 vCPUs (AMD EPYC).", "PBEsol single points of the grains' perfect crystals, in our DFT code (2 atoms): 113 s on 16 vCPUs (AMD EPYC 9755).", "RPBE relaxation of the bulk, in our DFT code, 2 runs (1 to 2 atoms): 6 s each on 16 vCPUs (AMD EPYC).", "RPBE single point of the bicrystal, in our DFT code (50 atoms): 226 s on 32 vCPUs (AMD EPYC).", "RPBE single points of the grains' perfect crystals, in our DFT code (2 atoms): 80 s on 16 vCPUs (Intel Xeon).", "r²SCAN relaxation of the bulk, in our DFT code (1 atoms): 5 s on 16 vCPUs (AMD EPYC).", "r²SCAN single point of elemental Al, in our DFT code (1 atoms): 7 s on one H200.", "PBEsol single point of elemental Al, in our DFT code (1 atoms): 6 s on 16 vCPUs (AMD EPYC).", "RPBE single point of elemental Al, in our DFT code (1 atoms): 6 s on 16 vCPUs (AMD EPYC).", "r²SCAN transmission in our DFT code (66 atoms): 1,716 s on 32 vCPUs (AMD EPYC 9755).", "PBEsol transmission in our DFT code (66 atoms): 819 s on 32 vCPUs (AMD EPYC).", "LAK transmission in our DFT code (66 atoms): 5,236 s on 32 vCPUs (AMD EPYC)."]}